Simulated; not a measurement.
{"formula": "MgTi4Zn5", "space_group": "P4/mmm", "property": "plasma frequency and Fermi velocity", "method": {"name": "r²SCAN", "program": "The DFT code and BoltzTraP2 26.3.1", "known_error": "In our tests on 28 metals, its plasma frequencies missed the measured ones by 13% in the median and were mostly too high, most of all in the magnets Fe and FeSn, at 1.7 and 2.6 times the measured."}, "notes": ["BoltzTraP2 interpolated the bands from 364 irreducible k-points. The sums over the Fermi surface are at 300 K, without spin–orbit coupling. The plasma frequency is Drude's, unscreened. All electrons are taken to have one mean free path λ, which isn't calculated. Correlations that make electrons heavier are left out.", "These are the figures of the magnetic order that is given, and can change much with that order.", "The remaining notes are on the crystal's structure and ground state.", "r²SCAN can give a metal moments that are too large, or that the real one lacks, and can choose the wrong order."], "caution": "The crystal's structure or ground state is in some doubt; see the notes after the results.", "structure": {"cell": {"a": 2.861, "c": 19.112}, "sites": [["Mg", "1a", 0, 0, 0], ["Ti", "2g", 0, 0, 0.2015], ["Ti", "2g", 0, 0, 0.4008], ["Zn", "1d", 0.5, 0.5, 0.5], ["Zn", "2h", 0.5, 0.5, 0.1032], ["Zn", "2h", 0.5, 0.5, 0.3011]], "relaxed_in": "r²SCAN", "starting_structure": "a calculated one from the Alexandria database"}, "values": {"plasma_frequency_eV": 4.19, "rms_fermi_velocity_1e5_m_per_s": 5.28, "resistivity_times_mean_free_path_1e-16_ohm_m2": 15.4, "lowest_plasma_frequency_eV": 2.45, "highest_plasma_frequency_eV": 4.83, "resistivity_times_mean_free_path_along_best_axis_1e-16_ohm_m2": 11.6, "resistivity_times_mean_free_path_along_worst_axis_1e-16_ohm_m2": 45.9}, "ground_state": {"method": "r²SCAN", "program": "dft", "energy_above_hull_meV_per_atom": 22, "magnetic_order": "antiferromagnetic", "kind_of_order_is_decided_in_this_method": false}, "notes_on_the_results": {"notes": ["The plasma frequency is 4.83 eV in the ab plane and 2.45 along c, with a root mean square of 4.19. On their own k-mesh, these sums have 0.38 states per eV and atom at the Fermi level.", "The resistivity times λ is 11.6 × 10⁻¹⁶ Ω m² in the ab plane and 45.9 along c, with a harmonic mean of 15.4.", "The remaining notes are on the crystal's structure and ground state.", "The crystal's relaxation moved far from the starting structure.", "The magnetic order is undecided, since the lowest states are too close to rank with confidence."]}, "run_times": {"this_property": ["r²SCAN single point with band energies, 5 runs (10 atoms, 576 k-points, spin-polarised): from 22 s (bands at 70 k-points) to 47 s (bands at 320 k-points) on 16 vCPUs (AMD EPYC), summing to 2.9 min.", "BoltzTraP2, band interpolation and Boltzmann transport, 3 runs (10 atoms): from 9 s (14 bands, 70 irreducible k-points) to 11 s (16 bands, 364 irreducible k-points) on 4 vCPUs (AMD EPYC), summing to 30 s.", "Together these used 48 vCPU-minutes."]}}